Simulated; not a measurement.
{"series": "Guests making the same hops into vacancies of amorphous NbN: hop 1, between sites of Nb", "what_changes": "the guest", "about": "These values are gathered from the members' own records, and the series may have further members that aren't given here. A pair of members is compared in the methods that have both. The methods disagree on it if two put it in opposite orders, each by more than any stated margin, and it's otherwise too close to tell if one is within that margin. Signs are counted likewise. A percentage is null where the mean size is within the margin. Agreement between methods doesn't show that they're right.", "quantities": [{"quantity": "the energy of putting the guest on that site, against both elements, in eV", "methods_and_checks": ["Plane-wave PAW DFT, on paths that a learned potential proposed, in cells of 100 to 120 atoms that learned potentials quenched. The other methods are single points on them, and PBEsol's and RPBE's are scaled to their own volumes. This sort of host hasn't been checked. In metallic glasses, changes between guests in the main method's mean activation over the host's own atom missed those in measured activation energies of diffusion by 105% of their size. Sites differ, and one guest's barriers in one host scatter by a median 60% of their mean."], "members": [{"member": "Li", "r²SCAN": 0.99, "PBEsol": 1.11, "RPBE": 0.76}, {"member": "Be", "r²SCAN": 2.06, "PBEsol": 2.16, "RPBE": 1.81}, {"member": "B", "r²SCAN": 3.26, "PBEsol": 3.54, "RPBE": 3.0}, {"member": "Na", "r²SCAN": 2.15, "PBEsol": 2.44, "RPBE": 2.17}, {"member": "Mg", "r²SCAN": 1.02, "PBEsol": 1.14, "RPBE": 0.96}, {"member": "Al", "r²SCAN": 1.49, "PBEsol": 1.41, "RPBE": 1.32}, {"member": "Si", "r²SCAN": 2.77, "PBEsol": 2.52, "RPBE": 2.5}, {"member": "P", "r²SCAN": 3.56, "PBEsol": 3.57, "RPBE": 3.44}, {"member": "K", "r²SCAN": 4.34, "PBEsol": 4.5, "RPBE": 4.57}, {"member": "Ti", "r²SCAN": -0.91, "PBEsol": -0.89, "RPBE": -0.86}, {"member": "V", "r²SCAN": 0.46, "PBEsol": 0.49, "RPBE": 0.44}, {"member": "Cr"}, {"member": "Mn"}, {"member": "Fe"}, {"member": "Co"}, {"member": "Ni"}, {"member": "Cu", "r²SCAN": 3.27, "PBEsol": 3.35, "RPBE": 3.03}, {"member": "Zn", "r²SCAN": 2.86, "PBEsol": 2.93, "RPBE": 2.71}, {"member": "Ga", "r²SCAN": 2.86, "PBEsol": 2.79, "RPBE": 2.65}, {"member": "Ge", "r²SCAN": 3.54, "PBEsol": 3.25, "RPBE": 3.21}, {"member": "Y", "r²SCAN": -0.16, "PBEsol": -0.11, "RPBE": -0.03}, {"member": "Zr", "r²SCAN": -0.95, "PBEsol": -0.9, "RPBE": -0.89}, {"member": "Mo", "r²SCAN": 1.57, "PBEsol": 1.44, "RPBE": 1.44}, {"member": "Ru", "r²SCAN": 3.19, "PBEsol": 3.43, "RPBE": 3.14}, {"member": "Rh", "r²SCAN": 3.06, "PBEsol": 3.34, "RPBE": 3.02}, {"member": "Pd", "r²SCAN": 3.7, "PBEsol": 3.78, "RPBE": 3.47}, {"member": "Ag", "r²SCAN": 4.36, "PBEsol": 4.41, "RPBE": 4.14}, {"member": "In", "r²SCAN": 3.75, "PBEsol": 3.84, "RPBE": 3.78}, {"member": "Sn", "r²SCAN": 3.97, "PBEsol": 3.88, "RPBE": 3.81}, {"member": "Sb", "r²SCAN": 4.73, "PBEsol": 4.42, "RPBE": 4.43}, {"member": "La", "r²SCAN": 1.51, "PBEsol": 1.55, "RPBE": 1.48}, {"member": "Hf", "r²SCAN": -0.96, "PBEsol": -0.89, "RPBE": -0.84}, {"member": "Ta", "r²SCAN": 0.0, "PBEsol": -0.01, "RPBE": 0.0}, {"member": "W", "r²SCAN": 1.82, "PBEsol": 1.64, "RPBE": 1.65}, {"member": "Re", "r²SCAN": 2.94, "PBEsol": 2.83, "RPBE": 2.78}, {"member": "Ir", "r²SCAN": 3.65, "PBEsol": 3.91, "RPBE": 3.59}, {"member": "Pt", "r²SCAN": 4.24, "PBEsol": 4.36, "RPBE": 4.02}, {"member": "Au", "r²SCAN": 4.94, "PBEsol": 5.23, "RPBE": 4.68}, {"member": "Bi", "r²SCAN": 5.31, "PBEsol": 5.09, "RPBE": 5.12}]}, {"quantity": "the guest's binding to the vacancy, positive where they attract, in eV", "methods_and_checks": ["Plane-wave PAW DFT, on paths that a learned potential proposed, in cells of 100 to 120 atoms that learned potentials quenched. The other methods are single points on them, and PBEsol's and RPBE's are scaled to their own volumes. This sort of host hasn't been checked. In metallic glasses, changes between guests in the main method's mean activation over the host's own atom missed those in measured activation energies of diffusion by 105% of their size. Sites differ, and one guest's barriers in one host scatter by a median 60% of their mean."], "members": [{"member": "Li", "r²SCAN": 0.3, "PBEsol": 0.26, "RPBE": 0.22}, {"member": "Be", "note": "The guest's places with and without the vacancy are 1.3 Å apart, so the difference between two sites might count as binding."}, {"member": "B", "note": "Its record lists a doubt.", "r²SCAN": 0.53, "PBEsol": 0.59, "RPBE": 0.53}, {"member": "Na", "r²SCAN": 0.74, "PBEsol": 0.7, "RPBE": 0.67}, {"member": "Mg", "r²SCAN": 0.32, "PBEsol": 0.31, "RPBE": 0.24}, {"member": "Al", "r²SCAN": 0.38, "PBEsol": 0.1, "RPBE": 0.18}, {"member": "Si", "r²SCAN": 0.61, "PBEsol": 0.41, "RPBE": 0.43}, {"member": "P", "note": "The guest's places with and without the vacancy are 1.6 Å apart, so the difference between two sites might count as binding."}, {"member": "K", "note": "The guest's places with and without the vacancy are 1.3 Å apart, so the difference between two sites might count as binding."}, {"member": "Ti", "r²SCAN": 0.05, "PBEsol": 0.02, "RPBE": 0.03}, {"member": "V", "r²SCAN": 0.06, "PBEsol": -0.01, "RPBE": 0.05}, {"member": "Cr"}, {"member": "Mn"}, {"member": "Fe"}, {"member": "Co"}, {"member": "Ni"}, {"member": "Cu", "note": "The guest's places with and without the vacancy are 1.2 Å apart, so the difference between two sites might count as binding."}, {"member": "Zn", "r²SCAN": 0.1, "PBEsol": 0.04, "RPBE": 0.02}, {"member": "Ga", "r²SCAN": -0.06, "PBEsol": -0.1, "RPBE": -0.15}, {"member": "Ge", "note": "Its record lists a doubt.", "r²SCAN": 0.09, "PBEsol": 0.07, "RPBE": 0.09}, {"member": "Y", "r²SCAN": 0.79, "PBEsol": 0.78, "RPBE": 0.71}, {"member": "Zr", "r²SCAN": 0.12, "PBEsol": 0.15, "RPBE": 0.06}, {"member": "Mo", "r²SCAN": 0.09, "PBEsol": 0.08, "RPBE": 0.11}, {"member": "Ru", "note": "Its record lists a doubt.", "r²SCAN": 0.06, "PBEsol": 0.29, "RPBE": 0.25}, {"member": "Rh", "note": "Its record lists a doubt.", "r²SCAN": 0.12, "PBEsol": 0.29, "RPBE": 0.23}, {"member": "Pd", "note": "The guest's places with and without the vacancy are 1.4 Å apart, so the difference between two sites might count as binding."}, {"member": "Ag", "note": "The guest's places with and without the vacancy are 1.3 Å apart, so the difference between two sites might count as binding."}, {"member": "In", "r²SCAN": 0.2, "PBEsol": 0.2, "RPBE": 0.12}, {"member": "Sn", "r²SCAN": 0.24, "PBEsol": 0.24, "RPBE": 0.19}, {"member": "Sb", "note": "Its record lists a doubt.", "r²SCAN": 0.48, "PBEsol": 0.44, "RPBE": 0.4}, {"member": "La", "note": "Its record lists a doubt.", "r²SCAN": 1.69, "PBEsol": 1.55, "RPBE": 1.39}, {"member": "Hf", "r²SCAN": 0.06, "PBEsol": 0.09, "RPBE": 0.02}, {"member": "Ta", "r²SCAN": 0.01, "PBEsol": -0.02, "RPBE": -0.02}, {"member": "W", "r²SCAN": 0.09, "PBEsol": 0.06, "RPBE": 0.09}, {"member": "Re", "r²SCAN": 0.24, "PBEsol": 0.25, "RPBE": 0.27}, {"member": "Ir", "note": "The guest's places with and without the vacancy are 1.5 Å apart, so the difference between two sites might count as binding."}, {"member": "Pt", "note": "Its record lists a doubt.", "r²SCAN": 0.1, "PBEsol": 0.16, "RPBE": 0.11}, {"member": "Au", "note": "The guest's places with and without the vacancy are 1.2 Å apart, so the difference between two sites might count as binding."}, {"member": "Bi", "note": "Its record lists a doubt.", "r²SCAN": 0.61, "PBEsol": 0.62}]}, {"quantity": "the hop's barrier, in eV", "methods_and_checks": ["Plane-wave PAW DFT, on paths that a learned potential proposed, in cells of 100 to 120 atoms that learned potentials quenched. The other methods are single points on them, and PBEsol's and RPBE's are scaled to their own volumes. This sort of host hasn't been checked. In metallic glasses, changes between guests in the main method's mean activation over the host's own atom missed those in measured activation energies of diffusion by 105% of their size. Sites differ, and one guest's barriers in one host scatter by a median 60% of their mean."], "members": [{"member": "Li", "r²SCAN": 0.26, "PBEsol": 0.34, "RPBE": 0.3}, {"member": "Be", "r²SCAN": 0.87, "PBEsol": 0.96, "RPBE": 0.87}, {"member": "B", "note": "Its record lists a doubt.", "r²SCAN": 1.19, "PBEsol": 1.03, "RPBE": 1.15}, {"member": "Na", "r²SCAN": 0.17, "PBEsol": 0.21, "RPBE": 0.18}, {"member": "Mg", "r²SCAN": 0.5, "PBEsol": 0.58, "RPBE": 0.55}, {"member": "Al", "r²SCAN": 0.95, "PBEsol": 0.99, "RPBE": 0.97}, {"member": "Si", "r²SCAN": 1.61, "PBEsol": 1.59, "RPBE": 1.55}, {"member": "P", "note": "Its record lists a doubt.", "r²SCAN": 1.34, "PBEsol": 0.81, "RPBE": 1.1}, {"member": "K", "note": "From both sites the guest relaxed to within 1 Å of one place, so it makes no hop between them."}, {"member": "Ti", "r²SCAN": 1.67, "PBEsol": 1.78, "RPBE": 1.72}, {"member": "V", "r²SCAN": 1.58, "PBEsol": 1.93, "RPBE": 1.8}, {"member": "Cr"}, {"member": "Mn"}, {"member": "Fe"}, {"member": "Co"}, {"member": "Ni"}, {"member": "Cu", "note": "Its record lists a doubt.", "r²SCAN": 0.2, "PBEsol": 0.18, "RPBE": 0.18}, {"member": "Zn", "r²SCAN": 0.14, "PBEsol": 0.12, "RPBE": 0.13}, {"member": "Ga", "r²SCAN": 0.19, "PBEsol": 0.12, "RPBE": 0.08}, {"member": "Ge", "note": "Its record lists a doubt.", "r²SCAN": 0.42, "PBEsol": 0.4, "RPBE": 0.36}, {"member": "Y", "r²SCAN": 0.45, "PBEsol": 0.59, "RPBE": 0.58}, {"member": "Zr", "r²SCAN": 1.25, "PBEsol": 1.42, "RPBE": 1.38}, {"member": "Nb", "r²SCAN": 2.01, "PBEsol": 2.09, "RPBE": 2.08}, {"member": "Mo", "r²SCAN": 2.19, "PBEsol": 2.3, "RPBE": 2.25}, {"member": "Ru", "note": "Its record lists a doubt.", "RPBE": 1.5}, {"member": "Rh", "note": "Its record lists a doubt.", "r²SCAN": 0.5, "RPBE": 0.5}, {"member": "Pd", "note": "Its record lists a doubt.", "r²SCAN": 0.15, "PBEsol": 0.06, "RPBE": 0.13}, {"member": "Ag", "note": "From both sites the guest relaxed to within 1 Å of one place, so it makes no hop between them."}, {"member": "In", "r²SCAN": 0.08, "PBEsol": 0.01, "RPBE": 0.04}, {"member": "Sn", "r²SCAN": 0.33, "PBEsol": 0.21, "RPBE": 0.25}, {"member": "Sb", "note": "Its record lists a doubt.", "r²SCAN": 0.49, "RPBE": 0.58}, {"member": "La", "note": "From both sites the guest relaxed to within 1 Å of one place, so it makes no hop between them."}, {"member": "Hf", "r²SCAN": 1.42, "PBEsol": 1.58, "RPBE": 1.52}, {"member": "Ta", "r²SCAN": 2.16, "PBEsol": 2.26, "RPBE": 2.2}, {"member": "W", "r²SCAN": 2.46, "PBEsol": 2.51, "RPBE": 2.43}, {"member": "Re", "r²SCAN": 2.33, "PBEsol": 2.39, "RPBE": 2.31}, {"member": "Ir", "note": "Its record lists a doubt.", "r²SCAN": 0.69, "PBEsol": 0.4}, {"member": "Pt", "note": "Its record lists a doubt.", "r²SCAN": 0.08, "PBEsol": 0.04, "RPBE": 0.04}, {"member": "Au", "note": "From both sites the guest relaxed to within 1 Å of one place, so it makes no hop between them."}, {"member": "Bi", "note": "Its record lists a doubt.", "r²SCAN": 0.35, "PBEsol": 0.28, "RPBE": 0.32}]}, {"quantity": "the energy of forming the vacancy beside the guest and making the hop, over that for the host's own atom, in eV", "methods_and_checks": ["Plane-wave PAW DFT, on paths that a learned potential proposed, in cells of 100 to 120 atoms that learned potentials quenched. The other methods are single points on them, and PBEsol's and RPBE's are scaled to their own volumes. This sort of host hasn't been checked. In metallic glasses, changes between guests in the main method's mean activation over the host's own atom missed those in measured activation energies of diffusion by 105% of their size. Sites differ, and one guest's barriers in one host scatter by a median 60% of their mean."], "members": [{"member": "Li", "r²SCAN": -2.04, "PBEsol": -2.01, "RPBE": -2.0}, {"member": "Be", "note": "The guest's places with and without the vacancy are 1.3 Å apart, so the difference between two sites might count as binding."}, {"member": "B", "note": "Its record lists a doubt.", "r²SCAN": -1.34, "PBEsol": -1.64}, {"member": "Na", "r²SCAN": -2.57, "PBEsol": -2.58, "RPBE": -2.57}, {"member": "Mg", "r²SCAN": -1.83, "PBEsol": -1.82, "RPBE": -1.76}, {"member": "Al", "r²SCAN": -1.43, "PBEsol": -1.21, "RPBE": -1.29}, {"member": "Si", "r²SCAN": -1.01, "PBEsol": -0.91, "RPBE": -0.95}, {"member": "P", "note": "The guest's places with and without the vacancy are 1.6 Å apart, so the difference between two sites might count as binding."}, {"member": "K", "note": "From both sites the guest relaxed to within 1 Å of one place, so it makes no hop between them."}, {"member": "Ti", "r²SCAN": -0.38, "PBEsol": -0.33, "RPBE": -0.39}, {"member": "V", "r²SCAN": -0.48, "PBEsol": -0.16, "RPBE": -0.33}, {"member": "Cr"}, {"member": "Mn"}, {"member": "Fe"}, {"member": "Co"}, {"member": "Ni"}, {"member": "Cu", "note": "The guest's places with and without the vacancy are 1.2 Å apart, so the difference between two sites might count as binding."}, {"member": "Zn", "r²SCAN": -1.96, "PBEsol": -2.02, "RPBE": -1.97}, {"member": "Ga", "r²SCAN": -1.76, "PBEsol": -1.87, "RPBE": -1.85}, {"member": "Ge", "note": "Its record lists a doubt.", "r²SCAN": -1.68, "PBEsol": -1.76, "RPBE": -1.81}, {"member": "Y", "r²SCAN": -2.35, "PBEsol": -2.28, "RPBE": -2.21}, {"member": "Zr", "r²SCAN": -0.87, "PBEsol": -0.83, "RPBE": -0.76}, {"member": "Mo", "r²SCAN": 0.1, "PBEsol": 0.14, "RPBE": 0.06}, {"member": "Ru", "note": "Its record lists a doubt.", "PBEsol": -0.92, "RPBE": -0.82}, {"member": "Rh", "note": "Its record lists a doubt.", "r²SCAN": -1.63, "PBEsol": -1.91, "RPBE": -1.81}, {"member": "Pd", "note": "The guest's places with and without the vacancy are 1.4 Å apart, so the difference between two sites might count as binding."}, {"member": "Ag", "note": "From both sites the guest relaxed to within 1 Å of one place, so it makes no hop between them."}, {"member": "In", "r²SCAN": -2.13, "PBEsol": -2.29, "RPBE": -2.16}, {"member": "Sn", "r²SCAN": -1.92, "PBEsol": -2.12, "RPBE": -2.03}, {"member": "Sb", "note": "Its record lists a doubt.", "r²SCAN": -2.0, "PBEsol": -2.06, "RPBE": -1.9}, {"member": "La", "note": "From both sites the guest relaxed to within 1 Å of one place, so it makes no hop between them."}, {"member": "Hf", "r²SCAN": -0.64, "RPBE": -0.58}, {"member": "Ta", "r²SCAN": 0.15, "PBEsol": 0.19, "RPBE": 0.14}, {"member": "W", "r²SCAN": 0.37, "PBEsol": 0.35, "RPBE": 0.27}, {"member": "Re", "r²SCAN": 0.09, "PBEsol": 0.05, "RPBE": -0.04}, {"member": "Ir", "note": "The guest's places with and without the vacancy are 1.5 Å apart, so the difference between two sites might count as binding."}, {"member": "Pt", "note": "Its record lists a doubt.", "r²SCAN": -2.03, "PBEsol": -2.21, "RPBE": -2.15}, {"member": "Au", "note": "From both sites the guest relaxed to within 1 Å of one place, so it makes no hop between them."}, {"member": "Bi", "note": "Its record lists a doubt.", "r²SCAN": -2.27, "PBEsol": -2.43, "RPBE": -2.36}]}]}